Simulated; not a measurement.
{"formula": "C10H8Br2CuN2", "space_group": "C2/c", "property": "electric field gradients and quadrupole couplings", "method": {"name": "r²SCAN+rVV10", "program": "dft", "known_error": "In our tests on 74 crystals, none a known magnet or with a U, 83 quadrupole couplings lay typically 10% from the measured ones, but small ones can be far off, and in four salts with nearly degenerate d orbitals Fe's Mössbauer splittings were mostly 1.6 to 3 times too large."}, "notes": ["The gradients are for atoms at rest. Vzz is the tensor's principal value of largest size. A coupling is the size of eQVzz/h, for the isotope's tabulated quadrupole moment Q (Stone, IAEA, INDC(NDS)-0833, 2021). A site's number counts its element's sites in the structure's order.", "The gradients are those of the magnetic state, whose order, uneven filling of the orbitals or slight distortion can give a site a gradient or an asymmetry that the structure's symmetry forbids. Where it makes a site's atoms differ, the largest is given. An NQR line leaves out the hyperfine field of that order, which would split it.", "Our tests had no ²H, and no ¹⁴N in a molecule. Where water or a CH₃, NH₃ or NH₄ group turns, a measured coupling is an average, and can be far smaller.", "The remaining notes are on the crystal's structure and ground state.", "r²SCAN binds monovalent Cu in halides too weakly against divalent Cu and the metal, by 0.3 to 0.5 eV for each Cu atom in our tests against measurement. So it makes the real CuCl, CuBr and CuI unstable, and halides with less Cu too stable.", "Without a U, the gap in r²SCAN+rVV10 of a compound with moments on an open d shell can be several times too narrow.", "r²SCAN+rVV10 can choose the wrong magnetic order, or give one to a crystal that really has none."], "caution": "Some of these results are doubtful; see the notes after them.", "structure": {"cell": {"a": 16.248, "b": 9.267, "c": 7.33, "beta": 109.12}, "sites": [["N", "8f", 0.0736, 0.2414, 0.3945], ["H", "8f", 0.06, 0.3963, 0.8512], ["H", "8f", 0.1699, 0.1247, 0.5888], ["H", "8f", 0.2005, 0.4137, 0.1137], ["H", "8f", 0.257, 0.3422, 0.7422], ["Cu", "4e", 0, 0.0754, 0.25], ["C", "8f", 0.0415, 0.3728, 0.3288], ["C", "8f", 0.0857, 0.4987, 0.4062], ["C", "8f", 0.1484, 0.2329, 0.5406], ["C", "8f", 0.1645, 0.489, 0.5546], ["C", "8f", 0.1962, 0.354, 0.6244], ["Br", "8f", 0.0948, 0.1093, 0.9435]], "relaxed_in": "r²SCAN+rVV10", "starting_structure": "a measured one from the Crystallography Open Database"}, "values": {"sites": {"N": {"Vzz_1e21_V_per_m2": -5.57, "asymmetry": 0.04, "isotope": "14N", "quadrupole_coupling_size_MHz": 2.75, "highest_NQR_line_MHz": 2.09}, "H1": {"Vzz_1e21_V_per_m2": 2.77, "asymmetry": 0.06, "isotope": "2H", "quadrupole_coupling_size_MHz": 0.192, "highest_NQR_line_MHz": 0.147}, "H2": {"Vzz_1e21_V_per_m2": 2.75, "asymmetry": 0.08, "isotope": "2H", "quadrupole_coupling_size_MHz": 0.19, "highest_NQR_line_MHz": 0.146}, "H3": {"Vzz_1e21_V_per_m2": 2.86, "asymmetry": 0.04, "isotope": "2H", "quadrupole_coupling_size_MHz": 0.198, "highest_NQR_line_MHz": 0.15}, "H4": {"Vzz_1e21_V_per_m2": 2.78, "asymmetry": 0.06, "isotope": "2H", "quadrupole_coupling_size_MHz": 0.192, "highest_NQR_line_MHz": 0.147}, "Cu": {"Vzz_1e21_V_per_m2": -9.22, "asymmetry": 0.01, "Vzz_axis": "at 90° to its shortest bond (to N)", "isotope": "63Cu", "quadrupole_coupling_size_MHz": 49.1, "highest_NQR_line_MHz": 24.5}, "C1": {"Vzz_1e21_V_per_m2": -2.28, "asymmetry": 0.98}, "C2": {"Vzz_1e21_V_per_m2": 3.07, "asymmetry": 0.19}, "C3": {"Vzz_1e21_V_per_m2": 3.39, "asymmetry": 0.89}, "C4": {"Vzz_1e21_V_per_m2": 3.86, "asymmetry": 0.08}, "C5": {"Vzz_1e21_V_per_m2": 3.11, "asymmetry": 0.07}, "Br": {"Vzz_1e21_V_per_m2": 27.4, "asymmetry": 0.35, "isotope": "79Br", "quadrupole_coupling_size_MHz": 204, "highest_NQR_line_MHz": 104}}}, "ground_state": {"method": "r²SCAN+rVV10", "program": "dft", "energy_above_hull_meV_per_atom": 244, "magnetic_order": "ferromagnetic", "kind_of_order_is_decided_in_this_method": false}, "notes_on_the_results": {"notes": ["By Löwdin's projections, Cu's d orbitals hold 9.41 electrons, and dxy + dx²−y² − (dxz + dyz)/2 − dz² is −0.50, with z along the axis of Vzz. These counts move charge from anions to cations, so they compare only between sites with like neighbours, and to about 0.03 electron. A positive imbalance makes Vzz more positive, but uneven p orbitals, which aren't counted, often outweigh it.", "Where the asymmetry is near 1, Vzz's sign and axis say little.", "The remaining notes are on the crystal's structure and ground state.", "The magnetic order is undecided, since the lowest states are too close to rank with confidence.", "The gap depends on the order: in r²SCAN+rVV10 and on the same k-points, another state, with opposed spins and no net moment, has a gap that is 0.11 eV wider."]}, "run_times": {"this_property": ["r²SCAN+rVV10 single point with electric field gradients (46 atoms, 80 k-points, spin-polarised): 60 s on 16 vCPUs (AMD EPYC).", "r²SCAN+rVV10 single point (46 atoms, 80 k-points, spin-polarised): 80 s on 16 vCPUs (AMD EPYC).", "Together these used 37 vCPU-minutes."]}}